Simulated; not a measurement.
{"formula": "Ni2Pd6Au3", "space_group": "P-1", "property": "orbital make-up of the electronic states", "method": {"name": "r²SCAN, with Löwdin's projections of the states", "program": "our DFT code", "known_error": "In our tests on 61 crystals, our DFT code and VASP agreed within 0.05 eV on a centre and 1 point on a share nine times in ten, but another choice of orbitals often changes a share by 10 to 60% of itself, and typically moves a centre by 0.1 eV, or by 0.3 for an early metal's d and 0.7 for a metal's p."}, "notes": ["Our DFT code projects the states on free atoms' orbitals, made orthogonal by Löwdin's method, and our own script averages over energy, so counts and shares are approximate.", "A shell's centre is the mean energy of the middle 80% of its filled states, over all its element's atoms, and its marks are the means around their 10% and 90% points. Its count includes its share of the bonds, so a formally empty shell has one too.", "Energies are from the Fermi level, and states are counted down to −12 eV. A shell may have gaps between its marks, so its centre is a mean and needn't be a level. Weight in a distant band can pull a mark far out, and the centre too.", "Densities of states are of both spins, and are converged to about 5%, except beside narrow peaks and in dips. Those at the Fermi level are averaged over about 0.1 eV, so beside a steep edge they take in its tail.", "The rest of the states lies in shells that aren't named, such as most elements' outer s, or in no orbital, as between the atoms. Most metals' empty p shells aren't projected on, so their neighbours' counts and shares take in part of that weight.", "These states are calculated without spin–orbit coupling, which would split Au 5d.", "The remaining notes are on the crystal's structure and ground state.", "r²SCAN can give a metal moments that are too large, or that the real one lacks, and can choose the wrong order."], "structure": {"cell": {"a": 4.785, "b": 6.197, "c": 6.243, "alpha": 107.29, "beta": 105.38, "gamma": 97.96}, "sites": [["Ni", "2i", 0.4523, 0.0972, 0.8037], ["Pd", "2i", 0.0885, 0.8216, 0.3614], ["Pd", "2i", 0.2749, 0.4595, 0.0906], ["Pd", "2i", 0.3672, 0.2671, 0.4604], ["Au", "1a", 0, 0, 0], ["Au", "2i", 0.1955, 0.6489, 0.7345]], "relaxed_in": "r²SCAN", "starting_structure": "a calculated one from the Alexandria database"}, "values": {"filled_shells": {"Ni 3d": {"electrons_per_atom": 8.6, "centre_eV": -2.16, "lower_mark_eV": -4.1, "upper_mark_eV": -0.7}, "Pd 4d": {"electrons_per_atom": 9.4, "centre_eV": -2.46, "lower_mark_eV": -4.9, "upper_mark_eV": -0.6}, "Au 5d": {"electrons_per_atom": 9.7, "centre_eV": -4.28, "lower_mark_eV": -5.8, "upper_mark_eV": -1.6}}, "states_at_the_fermi_level_per_eV_per_atom": 0.59, "mean_states_per_eV_per_atom_in_ranges_from_the_fermi_level": {"−1.5 to 0 eV": 1.59, "−0.3 to 0 eV": 0.83, "0 to 0.3 eV": 0.57, "0 to 1.5 eV": 0.43}, "shares_at_the_fermi_level_percent": {"Pd 4d": 49, "Ni 3d": 28, "Au 5d": 7, "the rest": 16}, "states_at_the_fermi_level_per_eV_per_atom_of_its_element": {"Ni 3d": 0.92, "Pd 4d": 0.53, "Au 5d": 0.15}}, "ground_state": {"method": "r²SCAN", "program": "our DFT code", "energy_above_hull_meV_per_atom": 53, "magnetic_order": "ferromagnetic"}, "notes_on_the_results": {"notes": ["Within 1.5 eV of the Fermi level the density of states, per eV and atom and averaged over about 0.1 eV, is highest (1.89) at −1.00 eV. Within 1.5 eV of the Fermi level it is lowest (0.27) at +1.10 eV."]}, "run_times": {"this_property": ["Our DFT code, r²SCAN single point with density of states (11 atoms, 336 k-points, 2,160-point k-mesh for the density of states, spin-polarised): 8.3 min on 16 vCPUs (Intel Xeon)."]}}